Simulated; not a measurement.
{"step": "Ge• + H₂ → Ge–H + H", "site": "a dangling bond on Ge, backed by two Si and one Ge", "place": "1.4 Å into the Si₀.₂₅Ge₀.₇₅ from interface 1, relaxed Si₀.₂₅Ge₀.₇₅(001) under SiO₂", "stack": "SiO₂ on relaxed Si₀.₂₅Ge₀.₇₅(001)", "series": ["a molecule that passivates one dangling bond and frees an H atom (at H107, a dangling bond on Ge, backed by two Si and one Ge) in a stack of SiO₂ on relaxed Si₀.₂₅Ge₀.₇₅(001), by the molecule", "the step X• + H₂ → X–H + H (X is the site's own atom), at the dangling bonds in a stack of SiO₂ on relaxed Si₀.₂₅Ge₀.₇₅(001)", "X• + H₂ → X–H + H (X is the site's own atom), at the dangling bond that H107 leaves in a stack of SiO₂ on relaxed Si₀.₇₅Ge₀.₂₅(001), and in stacks of the same bonding, by the channel's share of Ge"], "model": "The clean cell has 212 atoms and is 11.2 × 11.2 Å in the plane. It repeats 18 Å of Si₀.₂₅Ge₀.₇₅ and 12 Å of amorphous SiO₂, with no vacuum. In the plane the Si₀.₂₅Ge₀.₇₅ has r²SCAN's lattice constant (a = 5.611 Å). The alloy is ordered, but its atoms that bond to the film's anions are all Si, and those that bear H are Ge. Its band edges are those of a 16-atom cell of another order, which in r²SCAN lay within 0.06 eV (about 10% of the gap) of the mean of six random 64-atom ones. The film is one small, fully bonded network of about 2.2 g/cm³, which stands in for the glass. The channel's atoms with one, two and three bonds to O number 5, 2 and 1 at interface 1, and 4, 3 and 2 at interface 2. The cell has the bonds of a model of SiO₂ on relaxed Si₀.₅Ge₀.₅(001). That is one of 48 networks that were annealed by switching bonds under a model of springs, with four H atoms on chosen sorts of site. The learned potential PET-MAD relaxed the lowest, and r²SCAN chose among eight for a low energy, a clean gap, a small field in the channel and a usual density. The cell was aged until 47 anneals and pushes with PET-MAD proposed nothing that r²SCAN put 0.01 eV lower. r²SCAN then relaxed its atoms and its period. A real interface has many local structures, and this is only one. The alloy's order has two planes of pure Ge and two of half Ge in turn, which a trend with depth will follow.", "method": "Plane-wave PAW DFT in our DFT code, with waves that fade out about a cutoff of 510 eV and end at 561, the one k-point (¼, ¼, ¼) and 0.01 eV of Gaussian smearing. A model of springs sketched routes for this step, with its possible partners and the sides from which they meet. A learned potential followed those, and proposed 2 routes. The meta-GGA r²SCAN took a single point at each one's top, and relaxed the ends of each, with all atoms free in a fixed lattice. It ran a climbing-image nudged elastic band of five inner images on 2 of them, and the one with about the lowest top is given, with a preference for the named bonds and for low ends. The screened hybrid HSE06 then relaxed that route's ends and band again. The values in the double range-separated hybrid HISS and the long-range corrected hybrid LC-ωPBE are single points on HSE06's structures. The values in r²SCAN+rVV10 and the GGA RPBE are single points on r²SCAN's structures. The periodic images of each stage's fitted dipole are removed by this study's own model of layered dielectrics. Every functional's start, top and end were solved with a search for lower electronic states. This is one step at one site of one model, and another mechanism can be lower. The energies have no vibrations, tunnelling or temperature.", "known_errors": "Against 10 measured activation energies of H₂'s reaction with dangling bonds and of the H's loss, with zero-point terms, HSE06 was 0.35 eV off on average (16% of their size). That missed our marks, but beat predicting no change between like cases. The others' mean misses were: HISS 0.36 eV (17%), r²SCAN 0.39 eV (18%). At the Si and Ge of a channel, its barriers counted from H₂ in the gas were on average 0.33 eV too low (21%), and its energies to free an H atom 0.48 eV too high (18%). Some of the measured barriers count from H₂ dissolved in the oxide, which could move that first error by 0.1 eV (6%) either way. Those are all in Si, SiGe, SiC or SiO₂, and no other material's, passivant's or step's energy was checked. In 162 cases drawn at random, a wider search from another seed found a top over 0.1 eV lower in r²SCAN for 11, by up to 1.05 eV (65% of its barrier). In 124 cases, VASP's r²SCAN barrier on the same structures differed by 0.01 eV on average (0.9%). A site alone was relaxed once from the clean stack's structure, with no search for lower forms. ", "notes": ["In HSE06 and r²SCAN the H that is given off ends bonded to Si92, and not as a free atom.", "In LC-ωPBE the end has spin or a change of bonds elsewhere in the stack. Its energy then depends on this thin cell, so no barrier or reaction energy uses it.", "In RPBE the end has a hole in the stack's own bands, or on atoms further from the site. Its energy then may depend on this thin cell, so no barrier or reaction energy uses it."], "conventions": "The reaction energy is the end's less the start's. Each is this route's own local minimum, with the reactants or the products side by side, and their lowest form can lie well under it. Atoms keep their numbers in the clean stack, but for added ones and the site's own H, which follow those, and z runs across the layers. Each near atom is given in one periodic image, so a bond may cross the cell's edge. An IAO charge is an atom's charge in our DFT code's intrinsic atomic orbitals.", "bonds_in_HSE06": {"broken": ["Ge83–Si92", "H213–H214"], "formed": ["Si92–H214", "Ge100–H213"]}, "barrier_eV": {"HSE06": 1.39, "HISS": 1.38, "LC-ωPBE": 1.29, "r²SCAN": 1.35, "r²SCAN+rVV10": 1.34, "RPBE": 1.49}, "reverse_barrier_eV": {"HSE06": 1.15, "HISS": 1.16, "r²SCAN": 1.13, "r²SCAN+rVV10": 1.11}, "reaction_energy_eV": {"HSE06": 0.24, "HISS": 0.22, "r²SCAN": 0.22, "r²SCAN+rVV10": 0.23}, "eV over the neutral dangling bond alone and H₂ in the gas": {"start": {"HSE06": 0.2, "HISS": 0.15, "LC-ωPBE": 0.19, "r²SCAN": 0.14, "r²SCAN+rVV10": 0.05, "RPBE": 0.48}, "top": {"HSE06": 1.59, "HISS": 1.53, "LC-ωPBE": 1.48, "r²SCAN": 1.5, "r²SCAN+rVV10": 1.39, "RPBE": 1.97}, "end": {"HSE06": 0.44, "HISS": 0.38, "r²SCAN": 0.37, "r²SCAN+rVV10": 0.28}}, "eV over the neutral passivated site alone and a free H atom": {"start": {"HSE06": -1.27, "HISS": -1.22, "LC-ωPBE": -1.08, "r²SCAN": -1.42, "r²SCAN+rVV10": -1.48, "RPBE": -1.29}, "top": {"HSE06": 0.12, "HISS": 0.16, "LC-ωPBE": 0.21, "r²SCAN": -0.07, "r²SCAN+rVV10": -0.15, "RPBE": 0.2}, "end": {"HSE06": -1.03, "HISS": -0.99, "r²SCAN": -1.2, "r²SCAN+rVV10": -1.25}}, "reaction_energy_between_the_separated_parts_eV": {"HSE06": 1.47, "HISS": 1.37, "LC-ωPBE": 1.27, "r²SCAN": 1.57, "r²SCAN+rVV10": 1.53, "RPBE": 1.77}, "agreement_of_the_functionals": {"spread_of_the_barrier": "0.20 eV, or 14% of HSE06's barrier", "all_give_the_reaction_energy_one_sign": true}, "paths": {"HSE06": {"distance_along_it_angstrom": [0.0, 1.12, 2.41, 3.29, 4.56, 5.4, 6.98], "uncorrected_energy_eV": [0.0, 0.06, 0.06, -0.02, 0.21, 1.39, 0.24], "lengths_angstrom": {"Ge83–Si92": [2.4, 2.4, 2.39, 2.39, 2.38, 2.39, 3.04], "Si92–H214": [3.9, 3.51, 3.27, 3.19, 3.09, 2.83, 1.51], "Ge100–H213": [2.73, 2.59, 2.66, 2.77, 2.29, 1.57, 1.53], "H213–H214": [0.75, 0.75, 0.74, 0.74, 0.75, 1.48, 2.97]}}, "r²SCAN": {"distance_along_it_angstrom": [0.0, 1.16, 2.24, 3.25, 3.98, 4.91, 5.66], "uncorrected_energy_eV": [0.0, 0.08, 0.09, 0.29, 1.35, 0.89, 0.22], "lengths_angstrom": {"Ge83–Si92": [2.4, 2.4, 2.39, 2.38, 2.39, 2.55, 3.0], "Si92–H214": [3.96, 3.53, 3.31, 3.05, 2.87, 1.97, 1.52], "Ge100–H213": [2.75, 2.56, 2.62, 2.21, 1.56, 1.53, 1.53], "H213–H214": [0.74, 0.75, 0.74, 0.75, 1.52, 2.33, 2.96]}}}, "hydrogen's_vibrations_in_r²SCAN": {"moving_atoms_with_all_others_held": ["H213", "H214"], "harmonic_modes_per_cm": {"start": [202, 255, 363, 402, 450, 4365], "top": ["697i", 263, 367, 492, 650, 1878], "end": [589, 610, 675, 695, 1970, 2121], "H₂ in the gas": [4437]}, "zero_point_energy_to_add_eV": {"barrier": {"H": -0.148, "D": -0.105}, "top_over_H₂_in_the_gas": {"H": -0.05, "D": -0.03}, "reverse_barrier": {"H": -0.187, "D": -0.132}, "reaction_energy": {"H": 0.039, "D": 0.027}}}, "rates": {"about": "Estimates as (kT/h) exp(−barrier/kT), with any zero-point term above, and with no entropy or tunnelling. They are for atoms that already lie as at that end, so the supply of a reactant isn't in them. A barrier under 0.15 eV has none, nor has a path with no top between its ends, or an end that is held or that lies over a dip. The isotope ratio is from the harmonic partition functions of the modes above. An error of 0.1 eV is a factor of 18 at 125 °C, and of 6 at 400 °C.", "forward at 125 °C": {"log10_per_second": {"HSE06": -2.8, "HISS": -2.7, "LC-ωPBE": -1.5, "r²SCAN": -2.3, "r²SCAN+rVV10": -2.2, "RPBE": -4.1}, "spread_in_decades": 2.6, "rate_over_that_with_D_for_every_moving_H": 4.9}, "forward at 400 °C": {"log10_per_second": {"HSE06": 3.8, "HISS": 3.9, "LC-ωPBE": 4.6, "r²SCAN": 4.1, "r²SCAN+rVV10": 4.2, "RPBE": 3.1}, "spread_in_decades": 1.5, "rate_over_that_with_D_for_every_moving_H": 2.9}, "reverse at 125 °C": {"log10_per_second": {"HSE06": 0.7, "HISS": 0.6, "r²SCAN": 1.0, "r²SCAN+rVV10": 1.2}, "spread_in_decades": 0.6, "rate_over_that_with_D_for_every_moving_H": 3.9}, "reverse at 400 °C": {"log10_per_second": {"HSE06": 5.9, "HISS": 5.9, "r²SCAN": 6.1, "r²SCAN+rVV10": 6.2}, "spread_in_decades": 0.3, "rate_over_that_with_D_for_every_moving_H": 2.2}}, "electrons_in_HSE06": {"gap of Si₀.₂₅Ge₀.₇₅, eV": 0.83, "start": {"iao_charges": {"H213": -0.02, "H214": 0.02, "Ge100": -0.05}, "hirshfeld_spins": {"Ge100": 0.51}, "localised orbitals over the valence edge of Si₀.₂₅Ge₀.₇₅": [{"eV": -0.32, "spin": "up", "filling": 1.0, "largest_shares": {"Ge100": 0.35, "Ge93": 0.06, "Si92": 0.05}}, {"eV": 0.95, "spin": "down", "filling": 0.0, "largest_shares": {"Ge100": 0.31, "Si92": 0.06, "Ge93": 0.05, "Si97": 0.05}}]}, "top": {"iao_charges": {"H213": -0.03, "H214": -0.03, "Ge100": 0.02}, "hirshfeld_spins": {"H214": 0.6, "Ge100": 0.11}}, "end": {"iao_charges": {"H213": -0.04, "H214": -0.09, "Ge100": 0.0}, "hirshfeld_spins": {"Ge83": 0.4, "Si92": 0.07}}}, "ends_in_HSE06": {"start": [{"atom": "H213", "bonds_angstrom": {"H214": 0.745}}, {"atom": "H214", "bonds_angstrom": {"H213": 0.745}}, {"atom": "Ge100", "bonds_angstrom": {"Si92": 2.376, "Si97": 2.438, "Ge93": 2.448}, "bond_angles_degrees": [102.5, 109.0, 120.7]}], "end": [{"atom": "H213", "bonds_angstrom": {"Ge100": 1.53}}, {"atom": "H214", "bonds_angstrom": {"Si92": 1.514}}, {"atom": "Ge100", "bonds_angstrom": {"H213": 1.53, "Si92": 2.37, "Si97": 2.42, "Ge93": 2.444}, "bond_angles_degrees": [100.4, 101.6, 108.9, 109.9, 112.4, 121.3]}]}, "near_atoms_in_HSE06_angstrom": {"start": {"H214": [-1.45, 1.02, 1.25], "H213": [-0.86, 1.37, 0.94], "Ge100": [0.07, 2.08, -1.52], "O201": [2.77, 0.22, -0.05], "O182": [-2.75, -0.68, 0.39], "Si92": [-1.05, 0.27, -2.56], "O156": [1.49, 1.38, 1.98], "O185": [0.29, -0.79, 2.81], "Si99": [-2.9, -0.5, -1.25], "O189": [-0.42, -3.25, 0.0], "Si124": [0.73, 0.7, 3.25], "Si123": [2.93, 0.84, 1.44], "Si103": [3.34, -0.93, -1.08], "Ge95": [1.85, -2.4, -2.36], "O203": [-0.55, 1.52, 3.76], "Si113": [-3.41, -1.67, 1.48], "Ge84": [0.42, -1.13, -3.86], "O195": [-1.88, 3.77, 0.26], "Si98": [0.54, -4.03, -1.12], "Si97": [-1.67, 3.78, -1.4], "O190": [-3.05, -1.19, 2.97], "Ge93": [2.07, 3.06, -2.53], "O183": [0.64, 4.47, 0.43], "Si117": [-0.78, 4.48, 1.21], "O165": [-0.51, 3.85, 2.65], "Ge83": [-2.31, 1.64, -4.07], "Si132": [-1.14, 3.03, 3.87], "O198": [-2.75, 3.15, 3.67], "Ge82": [0.62, 4.51, -3.93]}, "top, those over 0.1 Å from the start": {"H214": [0.0, 0.0, 0.0], "H213": [0.21, 1.47, -0.08]}, "end, those over 0.1 Å from the start": {"H214": [-0.04, -0.83, -1.01], "H213": [0.32, 1.93, 0.03], "O182": [-2.79, -0.58, 0.43], "Si92": [-0.74, -0.02, -2.09], "O183": [0.6, 4.57, 0.44]}}, "other_routes_in_r²SCAN": ["Its top lies 0.03 eV over the given one's."], "run_times": ["r²SCAN relaxation in our DFT code (212 atoms): 55 s on 16 vCPUs (AMD EPYC).", "r²SCAN single point with a search for lower states in our DFT code, 5 runs (211 to 213 atoms): 140 to 229 s each on 16 vCPUs (AMD EPYC).", "sketches of the reaction's routes from a model of springs: 4 s on 2 vCPUs (AMD EPYC).", "searches for saddles and their ends with a learned potential, and not DFT (213 atoms): 36 s on one shared H100.", "r²SCAN single point in our DFT code, 2 runs (213 atoms): 74 to 127 s each on 16 vCPUs (AMD EPYC).", "r²SCAN relaxation of a reaction's end in our DFT code, 6 runs (211 to 213 atoms): 112 to 487 s each on 16 vCPUs (AMD EPYC).", "r²SCAN elastic band in our DFT code, 2 runs (213 atoms): 931 to 975 s each on 32 vCPUs (AMD EPYC).", "HSE06 relaxation in our DFT code (212 atoms): 328 s on 16 vCPUs (AMD EPYC).", "HSE06 single point with a search for lower states in our DFT code, 5 runs (211 to 213 atoms): 38 to 51 s each on one H200.", "HSE06 relaxation of a reaction's end in our DFT code, 3 runs (211 to 213 atoms): 20 to 24 s each on one H200.", "HSE06 elastic band in our DFT code (213 atoms): 217 s on one H200.", "HISS single point with a search for lower states in our DFT code, 4 runs (211 to 213 atoms): 54 to 79 s each on one H200.", "HISS single point with a search for lower states in our DFT code (212 atoms): 64 s on one H100.", "RPBE single point with a search for lower states in our DFT code, 5 runs (211 to 213 atoms): 89 to 216 s each on 16 vCPUs (AMD EPYC).", "r²SCAN+rVV10 single point with a search for lower states in our DFT code, 5 runs (211 to 213 atoms): 110 to 178 s each on 16 vCPUs (AMD EPYC).", "LC-ωPBE single point with a search for lower states in our DFT code, 5 runs (211 to 213 atoms): 75 to 109 s each on one H200.", "r²SCAN displacements of hydrogen in our DFT code, 3 runs (213 atoms): 700 to 756 s each on 16 vCPUs (AMD EPYC)."]}